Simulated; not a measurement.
{"series": "The ions of MH3(NiPr2), in the gas", "what_changes": "the central atom, M", "about": "These values are gathered from the members' own records, and the series may have further members that aren't given here. A pair of members is compared in the methods that have both. The methods disagree on it if two put it in opposite orders, each by more than any stated margin, and it's otherwise too close to tell if one is within that margin. Signs are counted likewise. A percentage is null where the mean size is within the margin. Agreement between methods doesn't show that they're right.", "quantities": [{"quantity": "the vertical ionisation energy, in eV", "methods_and_checks": ["Single points in PySCF, in a triple-zeta basis with diffuse functions (quadruple zeta for CCSD(T)), on ωB97X-D3(BJ) structures, with a shared spin–orbit shift and, unless the value is vertical, zero-point energy. A member may never have been made. The check that follows covers only the members that are marked as within it. On 58 measured vertical ionisation energies of main-group molecules (all closed-shell, and mostly halides, hydrides and organics), ωB97M-V is off by a mean of 0.14 eV (1.3%), which passes the limit of 3% that was set beforehand, as do its trends."], "members": [{"member": "SiH3(NiPr2)", "ωB97M-V": 8.07, "PBE0-D3(BJ)": 7.85, "r²SCAN-D4": 7.75, "B2GP-PLYP-D3(BJ)": 8.03, "CCSD(T)": 8.13}, {"member": "GeH3(NiPr2)", "ωB97M-V": 7.77, "PBE0-D3(BJ)": 7.57, "r²SCAN-D4": 7.48, "B2GP-PLYP-D3(BJ)": 7.74}, {"member": "SnH3(NiPr2)", "ωB97M-V": 7.59, "PBE0-D3(BJ)": 7.4, "r²SCAN-D4": 7.32, "B2GP-PLYP-D3(BJ)": 7.56}], "agreement": {"margin": 0.05, "all methods": {"on_each_member's_sign": {"agree": 3, "disagree": 0}, "on_each_pair's_order": {"agree": 3, "disagree": 0}}, "PBE0-D3(BJ) against ωB97M-V": {"on_each_member's_sign": {"agree": 3, "disagree": 0}, "on_each_pair's_order": {"agree": 3, "disagree": 0}, "mean_difference": -0.203, "mean_absolute_difference_as_percent_of_the_mean_size": 2.6, "mean_absolute_difference_in_changes_between_members_as_percent_of_their_mean_size": 6.3}, "r²SCAN-D4 against ωB97M-V": {"on_each_member's_sign": {"agree": 3, "disagree": 0}, "on_each_pair's_order": {"agree": 3, "disagree": 0}, "mean_difference": -0.293, "mean_absolute_difference_as_percent_of_the_mean_size": 3.8, "mean_absolute_difference_in_changes_between_members_as_percent_of_their_mean_size": 10.4}, "B2GP-PLYP-D3(BJ) against ωB97M-V": {"on_each_member's_sign": {"agree": 3, "disagree": 0}, "on_each_pair's_order": {"agree": 3, "disagree": 0}, "mean_difference": -0.0333, "mean_absolute_difference_as_percent_of_the_mean_size": 0.4, "mean_absolute_difference_in_changes_between_members_as_percent_of_their_mean_size": 2.1}}}, {"quantity": "the adiabatic ionisation energy, in eV", "methods_and_checks": ["Single points in PySCF, in a triple-zeta basis with diffuse functions (quadruple zeta for CCSD(T)), on ωB97X-D3(BJ) structures, with a shared spin–orbit shift and, unless the value is vertical, zero-point energy. A member may never have been made. Each ion has the lowest form that any start reached. Other isomers weren't searched for, and may lie lower. The check that follows covers only the members that are marked as within it. On 34 measured adiabatic ionisation energies of main-group molecules (mostly small hydrides, halides and alkyls, and none of Ga, In, Sn or Zn), ωB97M-V is off by a mean of 0.16 eV (1.6%), which passes the limit of 3% that was set beforehand, as do its trends."], "members": [{"member": "SiH3(NiPr2)", "ωB97M-V": 7.68, "PBE0-D3(BJ)": 7.5, "r²SCAN-D4": 7.4, "B2GP-PLYP-D3(BJ)": 7.63, "CCSD(T)": 7.73}, {"member": "GeH3(NiPr2)", "ωB97M-V": 7.34, "PBE0-D3(BJ)": 7.17, "r²SCAN-D4": 7.09, "B2GP-PLYP-D3(BJ)": 7.31}, {"member": "SnH3(NiPr2)", "ωB97M-V": 7.13, "PBE0-D3(BJ)": 6.96, "r²SCAN-D4": 6.88, "B2GP-PLYP-D3(BJ)": 7.1}], "agreement": {"margin": 0.05, "all methods": {"on_each_member's_sign": {"agree": 3, "disagree": 0}, "on_each_pair's_order": {"agree": 3, "disagree": 0}}, "PBE0-D3(BJ) against ωB97M-V": {"on_each_member's_sign": {"agree": 3, "disagree": 0}, "on_each_pair's_order": {"agree": 3, "disagree": 0}, "mean_difference": -0.173, "mean_absolute_difference_as_percent_of_the_mean_size": 2.3, "mean_absolute_difference_in_changes_between_members_as_percent_of_their_mean_size": 1.8}, "r²SCAN-D4 against ωB97M-V": {"on_each_member's_sign": {"agree": 3, "disagree": 0}, "on_each_pair's_order": {"agree": 3, "disagree": 0}, "mean_difference": -0.26, "mean_absolute_difference_as_percent_of_the_mean_size": 3.5, "mean_absolute_difference_in_changes_between_members_as_percent_of_their_mean_size": 5.5}, "B2GP-PLYP-D3(BJ) against ωB97M-V": {"on_each_member's_sign": {"agree": 3, "disagree": 0}, "on_each_pair's_order": {"agree": 3, "disagree": 0}, "mean_difference": -0.0367, "mean_absolute_difference_as_percent_of_the_mean_size": 0.5, "mean_absolute_difference_in_changes_between_members_as_percent_of_their_mean_size": 3.6}}}, {"quantity": "the peak of the total cross section for ionisation by electrons, in Å²", "methods_and_checks": ["The binary-encounter-Bethe (BEB) model, on PySCF's Hartree–Fock orbitals with its threshold moved to DFT's ionisation energy, or on G₀W₀'s levels from ωB97X-D3(BJ). Both have core potentials beyond Ne. On 13 measured peak cross sections of main-group molecules (etchants, CO2 and halides of Si, Ga, Ge and Sn), BEB on Hartree–Fock's levels is off by a mean of 1.54 Å² (20.6%), and it misses the limits that were set beforehand (20% in values, 50% in their differences, and 85% of those with the right sign). On those 13, BEB on G₀W₀'s levels is off by 22.7%, and misses the limits too. On 7 more (alcohols, oxides of nitrogen and C2H2), which are too few to judge, the two are off by 12.5% and 20.6%, or 16.1% and 19.5% with a rough value for SiMe4."], "members": [{"member": "SiH3(NiPr2)", "BEB on Hartree–Fock's levels": 21.9, "BEB on G₀W₀'s levels": 24.4}, {"member": "GeH3(NiPr2)", "BEB on Hartree–Fock's levels": 22.4, "BEB on G₀W₀'s levels": 24.9}, {"member": "SnH3(NiPr2)", "BEB on Hartree–Fock's levels": 23.0, "BEB on G₀W₀'s levels": 25.6}], "agreement": {"BEB on G₀W₀'s levels against BEB on Hartree–Fock's levels": {"on_each_member's_sign": {"agree": 3, "disagree": 0}, "on_each_pair's_order": {"agree": 3, "disagree": 0}, "mean_difference": 2.53, "mean_absolute_difference_as_percent_of_the_mean_size": 11.3, "mean_absolute_difference_in_changes_between_members_as_percent_of_their_mean_size": 9.1}}}, {"quantity": "the mean static electronic polarisability, in Å³", "methods_and_checks": ["ωB97M-V without its VV10 term, in PySCF, with all electrons in x2c-TZVPPall and diffuse functions. The polarisability is the electronic part alone, from the dipole in small static fields. The check that follows covers only the members that are marked as within it. On 16 measured polarisabilities (of hydrides, halides, three metallocenes and OsO4), ωB97M-V is off by a mean of 0.31 Å³ (3.6%), which passes the limit of 6% that was set beforehand, as do its trends."], "members": [{"member": "SiH3(NiPr2)", "ωB97M-V": 16.4}, {"member": "GeH3(NiPr2)", "ωB97M-V": 17.0}, {"member": "SnH3(NiPr2)", "ωB97M-V": 18.3}]}]}